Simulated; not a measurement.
{"formula": "Hf2Ni2AlBi", "space_group": "I-42d", "property": "Bader charges", "method": {"name": "r²SCAN, with Bader's analysis of the density", "program": "our DFT code", "known_error": "In our tests on over 100 crystals, our DFT code's and VASP's mean charges of an element differed by 0.01 e in the median, and by about 0.3 e at most, in perchlorates, where our DFT code's match a calculation with all the electrons."}, "notes": ["A Bader charge is not an oxidation state: in a salt it's usually smaller, and in an alloy it also counts how the atoms share the space.", "Our own script averages the atoms' charges, and gives any maximum of the density on a bond between two like atoms of a non-metal or metalloid to those atoms.", "The values leave out spin–orbit coupling.", "The remaining notes are on the crystal's structure and ground state.", "Without spin–orbit coupling, the gap in r²SCAN of a compound of Pb, Bi or Po can be far wider than the real one, as it is in PbTe and Bi₂Te₃."], "structure": {"cell": {"a": 6.054, "c": 12.095}, "sites": [["Hf", "8c", 0, 0, 0.242], ["Ni", "8d", 0.2377, 0.25, 0.125], ["Al", "4a", 0, 0, 0], ["Bi", "4b", 0, 0, 0.5]], "relaxed_in": "r²SCAN", "starting_structure": "a calculated one from the Open Quantum Materials Database"}, "values": {"mean_charges_e": {"Hf": 1.54, "Ni": -1.88, "Al": 1.27, "Bi": -0.59}, "mean_basin_volumes_Å3": {"Hf": 15.4, "Ni": 21.2, "Al": 10.9, "Bi": 26.8}}, "ground_state": {"method": "r²SCAN", "program": "our DFT code", "energy_above_hull_meV_per_atom": 4, "magnetic_order": "none"}, "run_times": {"this_property": ["Our DFT code, r²SCAN single point with Bader charges (12 atoms, 200 k-points): 43 s on 4 vCPUs (AMD EPYC)."]}}